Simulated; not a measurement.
{"formula": "CaLa2S4", "space_group": "I-42d", "property": "lattice thermal conductivity", "of": {"temperature_K": 300}, "method": {"name": "the phonons' Boltzmann equation with three-phonon, four-phonon and isotope scattering, and wave-like tunnelling between branches, on forces from r²SCAN", "program": "The DFT code, phono3py 4.13 and FourPhonon 1.3, with our own scripts for the force constants", "known_error": "In our test of r²SCAN near 300 K on 44 crystals that are bonded in three dimensions, it lay typically 13% above single crystals' measured values and 50% above polycrystals', and one in ten was off by a factor of 2."}, "notes": ["The crystal is taken as perfectly ordered, and any mixing of its elements on one kind of site, as in a solid solution, would usually lower the conductivity, and greatly if their masses differ widely.", "The conductivity is a mean over directions, for the perfect lattice as it is at 0 K, whether or not that survives to this temperature.", "The force constants were fitted to the forces in 100 randomly displaced supercells, with Born charges found by perturbation theory with r²SCAN.", "The strongest bonds set the cubic forces' share, which says little of a loosely held atom.", "The carriers' medians are weighted by the heat that each mode carries, and that of the free path needn't be the product of the other two. These medians follow whichever modes still carry the heat, so more scattering can raise them.", "Branches are counted from the lowest at each wavevector.", "The phonons' mesh has 686 wavevectors, and a listed mode's share of the heat is that of all its equivalent wavevectors together. The modes nearest Γ also stand for the longer waves that the mesh misses, so their shares, and those of the lowest frequencies, depend on the mesh.", "Tunnelling between branches is in the conductivity, and is left out of the shares of the heat and of the medians.", "Wavevectors q are in the reciprocal axes of the conventional cell.", "The remaining notes are on the crystal's structure and ground state.", "The gap in r²SCAN is typically 20 to 30% too narrow, by our tests."], "structure": {"cell": {"a": 8.686, "c": 8.749}, "sites": [["Ca", "4a", 0, 0, 0], ["La", "8d", 0.3689, 0.25, 0.125], ["S", "16e", 0.0721, 0.181, 0.3041]], "relaxed_in": "r²SCAN", "starting_structure": "a calculated one from the Materials Project"}, "values": {"conductivity_W_per_m_K": 1.7, "conductivity_by_axis_W_per_m_K": {"a": 1.7, "b": 1.7, "c": 1.6}, "isotopically_pure_conductivity_W_per_m_K": 1.7, "conductivity_in_100_nm_grains_W_per_m_K": 1.3, "conductivity_by_axis_within_one_100_nm_grain_W_per_m_K": {"a": 1.3, "b": 1.3, "c": 1.2}, "frequency_below_which_heat_is_carried_in_100_nm_grains_cm-1": {"50%": 52, "90%": 157}, "percent_of_heat_by_the_lowest_three_branches_in_100_nm_grains": 71, "lattice_thermal_diffusivity_mm2_per_s": 1.0, "isochoric_heat_capacity_MJ_per_m3_K": 1.65, "heat_carriers": {"median_free_path_nm": 20, "median_speed_km_per_s": 2.5, "median_lifetime_ps": 7.2, "percent_of_heat_capacity_that_carries_half_the_heat": 0.78}, "frequency_below_which_heat_is_carried_cm-1": {"50%": 43, "90%": 130}, "percent_of_heat_by_frequency_cm-1": {"0 to 20": 15, "20 to 40": 32, "40 to 60": 22, "60 to 80": 10, "80 to 100": 6, "100 to 120": 4, "120 to 140": 2, "140 to 160": 2, "160 to 180": 2, "180 to 200": 1, "over 200": 4}, "percent_of_heat_by_branch": {"1": 29, "2": 26, "3": 22, "4": 1, "5": 1, "6": 1, "7 to 42": 19}, "modes_that_carry_the_most_heat": [{"branch": 3, "at": "q = (1/7, 0, 0)", "equivalent_wavevectors": 4, "frequency_cm-1": 30, "speed_km_per_s": 5.3, "lifetime_ps": 16, "percent_of_heat": 4.3}, {"branch": 2, "at": "q = (1/7, 0, 0)", "equivalent_wavevectors": 4, "frequency_cm-1": 14, "speed_km_per_s": 2.5, "lifetime_ps": 63, "percent_of_heat": 3.9}, {"branch": 3, "at": "q = (1/7, 0, 1/7)", "equivalent_wavevectors": 8, "frequency_cm-1": 38, "speed_km_per_s": 4.8, "lifetime_ps": 9.6, "percent_of_heat": 3.6}, {"branch": 1, "at": "q = (1/7, 0, 1/7)", "equivalent_wavevectors": 8, "frequency_cm-1": 20, "speed_km_per_s": 2.5, "lifetime_ps": 32, "percent_of_heat": 3.2}, {"branch": 1, "at": "q = (1/7, 0, 0)", "equivalent_wavevectors": 4, "frequency_cm-1": 13, "speed_km_per_s": 2.5, "lifetime_ps": 46, "percent_of_heat": 2.7}, {"branch": 3, "at": "q = (1/7, 1/7, 1/7)", "equivalent_wavevectors": 8, "frequency_cm-1": 45, "speed_km_per_s": 4.6, "lifetime_ps": 8.3, "percent_of_heat": 2.5}, {"branch": 3, "at": "q = (1/7, 1/7, 0)", "equivalent_wavevectors": 4, "frequency_cm-1": 38, "speed_km_per_s": 4.7, "lifetime_ps": 13, "percent_of_heat": 2.3}, {"branch": 2, "at": "q = (1/7, 0, 1/7)", "equivalent_wavevectors": 8, "frequency_cm-1": 24, "speed_km_per_s": 3.0, "lifetime_ps": 15, "percent_of_heat": 2.2}], "heat_capacity_weighted_anharmonic_linewidth_percent_of_frequency": 2.5, "cubic_forces_at_classical_thermal_displacements_percent_of_harmonic": 16, "four_phonon_percent_of_heat_carrying_phonons_scattering": 9, "tunnelling_percent_of_conductivity": 14}, "measured": ["Measured on CaLa2S4 (I-43d): thermal conductivity 1.7 W/(m K).", "Measured on CaLa2S4 (cubic, I-43d): thermal conductivity 1.7 W/(m K) (300 K).", "Measured on CaLa2S4 (cubic Th3P4 type, I-43d): thermal conductivity 1.68 W/(m K) (ceramic)."], "ground_state": {"method": "r²SCAN", "program": "dft", "energy_above_hull_meV_per_atom": 14, "magnetic_order": "none"}, "notes_on_the_results": {"notes": ["The conductivity would be 9% higher without four-phonon scattering, and unchanged in the relaxation-time approximation.", "Our own correction for the longest sound waves, which phono3py's mesh samples poorly, gives 12% of the conductivity.", "The grains' walls are taken to scatter every phonon. The conductivity in grains includes 0.24 W/(m K) of tunnelling, which was calculated again with the walls' scattering added to the modes' widths. The values by axis within one grain include tunnelling.", "Tunnelling isn't calculated again for the mean values without four-phonon scattering and with one isotope of each element, but is held at 0.24 W/(m K).", "By the fitted force constants, the lowest optical mode at Γ is 81 cm⁻¹, with 61% of its kinetic energy on La and 33% on Ca; and the lowest mode of the waves that double the cell, at q = (1/2, 0, 1/2), is 58 cm⁻¹, moving the atoms mostly perpendicular to c, with 79% of its kinetic energy on La and 18% on S. A mode can be low because its atoms are heavy, so these shares needn't show which atom is held most loosely.", "A separate calculation of its harmonic spectrum, by frozen waves, found no imaginary mode at its own wavevectors."]}, "run_times": {"this_property": ["Drawing of randomly displaced supercells: 2 s on 4 vCPUs (AMD EPYC).", "r²SCAN single point, 104 runs: from 10 s (42 atoms, 9 k-points) to 35 s (70 atoms, 12 k-points) on 16 vCPUs (AMD EPYC), summing to 31 min.", "r²SCAN DFPT permittivity and Born charges with their ground state (14 atoms, 45 k-points, further k-points of its own for the field's response): 39 s on 4 vCPUs (Intel Xeon 6975P-C).", "phono3py and FourPhonon, phonon Boltzmann transport with three-phonon scattering and randomly sampled four-phonon processes, after a fit of force constants to given forces (14 atoms, 686 three-phonon q-points): 4.9 min on 16 vCPUs (AMD EPYC).", "Together these used 9.6 vCPU-hours."]}}